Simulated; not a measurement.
{"fragment": "Cu(iPr-amd)", "formula": "CuC8H17N2", "covered_by": "iPr-amd*, 2 in the cell, or 1.1 a nm²", "abbreviations": {"iPr-amd": "N,N'-diisopropylacetamidinate, C8H17N2"}, "face": "θ-CuAl₂(001)", "about": "Part of a network of reactions for the thermal atomic layer deposition of CuAl2 on itself. The slab was cut from the crystal at rev-vdW-DF2's lattice (a = 6.044, c = 4.870 Å), and is 7.1 Å thick, with its lowest 55% of atoms held and Al outermost. In rev-vdW-DF2 it had the lowest surface energy of 29 endings of 9 low-index faces that aren't polar, each in its smallest cell, at chemical potentials midway between those of the film's equilibria with its two neighbouring solids. In rev-vdW-DF2's tests of this slab with Cl, CO and an adatom, a finer k-mesh than the energies' moved an energy of adsorption by up to 0.07 eV (5.8%), a wider cell (where the site was the same) by 0.02 eV (1.8%), and more held layers by 0.10 eV (8.0%), where the percentages are of those energies' mean size. The film is taken to be this form of the crystal, though it may grow in another, or be amorphous.", "method": "Plane-wave PAW DFT in our DFT code. rev-vdW-DF2 made the structures and vibrations, from starts that learned potentials proposed, and r²SCAN+rVV10, optB88-vdW and RPBE are single points on those structures. optB88-vdW is close kin to rev-vdW-DF2, so their agreement shows little. RPBE has no dispersion, so it binds large fragments too weakly, to the slab and to each other. A star marks what is adsorbed. Energies are electronic, with no zero-point energy unless they say so. PET-MAD ran with D3 dispersion. The slab is Al80Cu30, with its lowest 60 atoms held, in a cell of 1.83 nm² by 25 Å, with a dipole correction. Its k-mesh is 2×2 shifted for structures and 3×3 for energies, which are extrapolated from a Gaussian smearing of 0.2 eV. Each energy had a search for lower electronic states. rev-vdW-DF2's also tested for a magnet, and the other methods have spin only where it found one. In a bond or a structure the slab's atoms are marked (s) and the layer's (l), and z is from the slab's highest atom under the layer alone. Atoms count as bonded within 1.22 times the sum of their covalent radii plus 0.1 Å, and hollows of different stacking aren't told apart. Wavenumbers are with the slab held still, so by the reduced mass the stretch of a bond to one of its atoms is too low, by up to about half where that atom is much the lighter. The layer is held still too, so the stretch of a heavy atom's bond to one of its light atoms can be several times too low. The layer's copies are spectators, and whatever the equation names is added to them. Every structure has that same count, which stay whole on the slab but are arranged anew, and its energy is taken against the layer alone, as its own search arranged it, which needn't be the lowest way. What is added can squeeze the spectators into the rest of a small cell, which can cost more than on a wide face at this coverage. Only a metal atom that is added, bare or in a complex, may bond to spectators, and not if one of its ligands is their like. Any other bond to one counts as another species, and so as another step. Whether such a layer would form, or last at a process's temperature, isn't tested here.", "the_layer_alone_in_rev-vdW-DF2": {"copies_by_their_bonds": {"N to 1 Al (×2)": 2}}, "known_errors": ["Against 9 binding energies of H, O and small molecules on Ru, Rh and Ir, derived from measurements, the mean absolute error was 0.33 eV (29% of the mean size) in rev-vdW-DF2, 0.49 (43%) in r²SCAN+rVV10, 0.33 (29%) in optB88-vdW and 0.29 (25%) in RPBE. In rev-vdW-DF2, all of them were too strong. RPBE's error is mostly that of NH₃ and two alkanes, which it binds too weakly or not at all. In rev-vdW-DF2, 7 differences between them of over 0.2 eV (0.61 on average) were 25% off, and 100% had the right sign. So rev-vdW-DF2 missed our pass mark (0.2 eV and 25%, with differences under 50% off and 85% right in sign). Trends between faces are barely tested. No measured case had a halogen, a precursor or a large ligand, or was on Mo or a compound.", "In all 26 whole reactions that were checked against tabulated enthalpies (of metal halides, carbonyls and RuO₄), all four methods put the way from the gaseous precursor to the film too far uphill, by a mean 1.6 to 1.9 eV a molecule (47% to 57% of the mean size). Their spread doesn't show this error, and how it's shared among the steps is unknown.", "That check is of clean faces. Among spectators only two values were checked, water's binding among O on Ru and CO's barrier to burning among O on Rh (with 0.44 of a layer, against the measured 0.5), and the mean absolute error was 0.18 eV (20% of the mean size) in rev-vdW-DF2, 0.33 (37%) in r²SCAN+rVV10, 0.18 (21%) in optB88-vdW and 0.27 (30%) in RPBE. These are too few for a pass.", "A lower arrangement may exist. A fragment that is no step's reactant has seldom had such a start.", "Of 161 random states and tops on covered faces, a search twice as long from another seed found one lower by over 0.1 eV for 29 (18%), by 1.12 eV at most, and only a higher one for 25. It found one for 1 of the 2 that had none.", "In 14 random cases with no spin in the narrower cells, VASP's r²SCAN+rVV10 gave the saddles' heights over their two ends within 0.008 eV of this program's on average (1.0% of their mean size), and 0.04 eV at worst."], "search": "The learned potential PET-MAD relaxed 112 starts, and then 64 changes to the lowest. The starts brought the free molecule down onto the layer or into a hole in it, or took its poses from the clean face, so a lower form may lie behind a barrier. Some were set aside, as it bonded to a spectator (15 starts). Another learned potential relaxed the lowest again. DFT relaxed 3 of the proposed structures.", "reaction": "Cu(iPr-amd)(g) → Cu(iPr-amd)*", "its_energy_eV": {"covered": {"rev-vdW-DF2": -4.42, "r²SCAN+rVV10": -4.78, "optB88-vdW": -4.67, "RPBE": -2.18, "range": "2.60 eV, 65% of their mean size (0.36 eV without RPBE)", "signs": "agree"}, "clean": {"rev-vdW-DF2": -4.31, "r²SCAN+rVV10": -4.68, "optB88-vdW": -4.43, "RPBE": -2.87}}, "rise_from_the_clean_face_eV": {"rev-vdW-DF2": -0.1, "r²SCAN+rVV10": -0.1, "optB88-vdW": -0.24, "RPBE": 0.69, "range": "0.93 eV, 329% of their mean size (0.14 eV without RPBE)", "signs": "differ, but only by RPBE's"}, "entrance": "PET-MAD pressed the molecule through the layer onto the slab and lifted it off in several ways, and DFT relaxed only the highest point of the lowest one or two, with the height of its centre held and springs that keep its bonds from stretching far, which can raise it. A point whose layer then moved by over 0.8 Å is passed over, so the easiest way in may be lower. It lay 6.6 Å from the slab, and at -0.23 eV against the free molecule in rev-vdW-DF2. So no clear barrier over the gas was seen, but the potential may hide one further in. The layer moved by up to 0.3 Å in that relaxation, so a point further in may lie higher.", "in_rev-vdW-DF2": {"bonded": "Cu to 4 Al and 1 Cu; N to 1 Al", "bonded_on_the_clean_face": "Cu to 4 Al and 1 Cu; N to 1 Al", "bonds_to_the_slab_Å": {"Cu1–Cu(s)": [2.33], "Cu1–Al(s)": [2.52, 2.55, 2.59, 2.6], "N18–Al(s)": [1.99]}, "own_bonds_Å": {"C2–C6": 1.52, "Cu1–N7": 1.92, "C6–N7": 1.33, "N7–C8": 1.48, "C8–C10": 1.53, "C8–C14": 1.53, "C6–N18": 1.35, "N18–C19": 1.48, "C19–C21": 1.53, "C19–C25": 1.53}, "bader_charge_e": -1.3, "bader_charges_e": {"Cu1": -0.49, "C2": 0.01, "C6": 1.01, "N7": -1.11, "C8": 0.36, "C10": 0.01, "C14": 0.01, "N18": -1.34, "C19": 0.33, "C21": 0.02, "C25": 0.01}, "work_function_eV": {"the_layer_alone": 2.96, "with_it": 2.71}, "to_the_nearest_spectators_Å": ["H15–H(l) 2.21", "C21–H(l) 2.71"], "structure_Å": "Cu1 0.00 0.00 0.90; C2 2.12 0.06 4.58; H3 1.67 0.95 5.05; H4 3.19 0.09 4.76; H5 1.72 -0.83 5.11; C6 1.77 -0.02 3.11; N7 0.48 0.01 2.76; C8 -0.57 0.18 3.78; H9 -0.22 -0.20 4.75; C10 -0.93 1.67 3.93; H11 -1.26 2.06 2.95; H12 -1.74 1.80 4.66; H13 -0.06 2.26 4.26; C14 -1.82 -0.62 3.42; H15 -1.58 -1.67 3.21; H16 -2.32 -0.21 2.53; H17 -2.54 -0.59 4.26; N18 2.72 -0.13 2.17; C19 4.17 -0.12 2.50; H20 4.64 -0.19 1.49; C21 4.67 -1.38 3.20; H22 4.34 -2.27 2.65; H23 4.33 -1.48 4.24; H24 5.77 -1.38 3.20; C25 4.72 1.20 3.06; H26 4.44 1.40 4.11; H27 4.37 2.04 2.44; H28 5.82 1.18 3.00; Cu(s) 0.23 0.04 -1.41; Al(s) 2.44 -0.08 0.20; Al(s) 0.35 -2.24 -0.37; Al(s) 0.23 2.29 -0.29; Al(s) -2.16 -0.12 -0.39; H(l) -1.57 -3.85 3.58; H(l) 5.85 -3.70 3.97"}, "run_times": ["a search for a fragment's layers with the learned potential PET-MAD (245 atoms): 4,345 s on 16 vCPUs (AMD EPYC).", "anneals by molecular dynamics, and relaxations with a learned potential, and not DFT (164 atoms): 120 s on one shared H100.", "relaxations with a learned potential, and not DFT, 2 runs (164 to 192 atoms): 2 to 3 s each on one shared H100.", "rev-vdW-DF2 relaxation of a slab in our DFT code, 8 runs (164 to 192 atoms): 231 to 853 s each on 16 vCPUs (AMD EPYC, Intel Xeon).", "rev-vdW-DF2 single point on a slab in our DFT code, with a search for lower electronic states, 6 runs (164 to 192 atoms): 42 to 797 s each on 16 vCPUs (AMD EPYC, Intel Xeon).", "a search for a fragment's poses with the learned potential PET-MAD (138 atoms): 2,123 s on 16 vCPUs (Intel Xeon).", "a search for a fragment's poses among spectators with the learned potential PET-MAD (192 atoms): 3,704 s on 16 vCPUs (AMD EPYC).", "r²SCAN+rVV10 single point on a slab in our DFT code, with a search for lower electronic states, 4 runs (164 to 192 atoms): 239 to 627 s each on 16 vCPUs (AMD EPYC, Intel Xeon).", "optB88-vdW single point on a slab in our DFT code, with a search for lower electronic states, 4 runs (164 to 192 atoms): 97 to 414 s each on 16 vCPUs (AMD EPYC, Intel Xeon).", "RPBE single point on a slab in our DFT code, with a search for lower electronic states, 4 runs (164 to 192 atoms): 65 to 107 s each on 16 vCPUs (AMD EPYC).", "rev-vdW-DF2 force constants of an adsorbate by finite differences in our DFT code, 5 runs (192 atoms): 958 to 3,074 s each on 16 vCPUs (AMD EPYC, Intel Xeon).", "rev-vdW-DF2 relaxation with a molecule's height held in our DFT code, with the learned potential PET-MAD choosing the steps, 2 runs (192 atoms): 394 to 559 s each on 16 vCPUs (AMD EPYC).", "a run of our DFT code that needed more memory (192 atoms): 670 s on 16 vCPUs (Intel Xeon).", "rev-vdW-DF2 single point on a slab in our DFT code, with a search for lower electronic states (192 atoms): 324 s on 32 vCPUs (AMD EPYC)."]}